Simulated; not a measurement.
{"formula": "Fr2AmO3", "space_group": "Cmc2_1", "property": "Bader charges", "method": {"name": "r²SCAN, with Bader's analysis of the density", "program": "our DFT code", "known_error": "In our tests on over 100 crystals, our DFT code's and VASP's mean charges of an element differed by 0.01 e in the median, and by about 0.3 e at most, in perchlorates, where our DFT code's match a calculation with all the electrons."}, "notes": ["A Bader charge is not an oxidation state: in a salt it's usually smaller, and in an alloy it also counts how the atoms share the space.", "Our own script averages the atoms' charges, and gives any maximum of the density on a bond between two like atoms of a non-metal or metalloid to those atoms.", "The values leave out spin–orbit coupling.", "The remaining notes are on the crystal's structure and ground state.", "Nearly all the compounds of Am and Fr from which the hull is built are copies of like elements' compounds, so a missing competing phase is likelier than usual.", "A partly filled 5f shell has several states in r²SCAN, and a calculation can end in one that is up to 0.1 eV per atom above the lowest, with another gap and another ranking of the magnetic orders. In our tests against measurement, r²SCAN bound trivalent americium too weakly, by about 0.8 eV for each Am atom, and tetravalent by 0.4. So it can make americium divalent where it really isn't.", "The ground state's moments on americium are the spins alone, without the orbital moments that spin–orbit coupling brings. In trivalent americium, the usual kind, the orbital moment cancels the spin, so americium may really have no moment.", "r²SCAN puts the filled 5f levels of americium too high and the empty ones too low, so the real gap may be much wider than r²SCAN's, as it was by 1.5 to 2 eV in our tests of three dioxides.", "The ground state's two gaps alone don't show whether spin–orbit coupling has inverted the bands.", "With spin–orbit coupling a gap in r²SCAN is usually too narrow, unless the bands are inverted, so it needn't be nearer the real one than the gap without.", "r²SCAN can choose the wrong magnetic order, or give one to a crystal that really has none."], "caution": "The crystal's structure or ground state is in some doubt; see the notes after the results.", "values": {"mean_charges_e": {"Fr": 0.83, "Am": 2.16, "O": -1.27}, "mean_basin_volumes_Å3": {"Fr": 38.4, "Am": 18.4, "O": 18.0}}, "structure": {"cell": {"a": 11.812, "b": 7.652, "c": 6.603}, "sites": [["Fr", "8b", 0.1644, 0.1361, 0], ["Am", "4a", 0, 0.4314, 0.4582], ["O", "4a", 0, 0.1679, 0.4013], ["O", "8b", 0.1166, 0.4835, 0.7161]], "relaxed_in": "r²SCAN", "starting_structure": "a guess, made by putting other elements into another crystal's structure, with its cell estimated from like compounds, by learned potentials and a fit to DFT's volumes"}, "ground_state": {"method": "r²SCAN", "program": "our DFT code", "energy_above_hull_meV_per_atom": 0, "magnetic_order": "ferromagnetic", "kind_of_order_is_decided_in_this_method": false}, "notes_on_the_results": {"notes": ["The remaining notes are on the crystal's structure and ground state.", "The magnetic order is undecided, since the lowest states are too close to rank with confidence."]}, "run_times": {"this_property": ["Our DFT code, r²SCAN single point with Bader charges (12 atoms, 192 k-points, spin-polarised): 62 s on 16 vCPUs (Intel Xeon)."]}}